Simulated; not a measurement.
{"formula": "Ba4Mn2PtO10", "space_group": "Cmce", "property": "relaxed structure and formation energy", "method": {"name": "r²SCAN+U (U = 1.7 eV on Mn)", "program": "dft", "known_error": "On oxides and halides with a U in our tests, it missed measured formation enthalpies by 0.03 eV per atom and volumes by 1% on average. Its competing phases and elements may have used any of our builds. Put on one zero, their energies agreed within 0.13 meV per atom in nine of ten, but about one magnetic run in fifty ended in another state."}, "notes": ["A learned potential took the relaxation's first steps, and DFT finished it. No distortion of lower symmetry was looked for, except any that an order of spins or orbitals brings, so the crystal may be unstable against one.", "The values with spin–orbit coupling rest on a further run, with no atom moved and the spins started along c. All the others leave it out.", "The hull is built from a list of measured and predicted phases of these elements, in the same method. Most of those were relaxed by a learned potential and then loosely by DFT, which in a few left the potential's cell as it was.", "The energies of the metals with a U, and of O₂, F₂ and Cl₂, each have a shift that is fitted to measured formation enthalpies.", "A label such as Ba1 counts that element's sites, in the structure's order.", "The formation energy is relative to bcc Ba, Mn's fitted energy, fcc Pt and O₂'s fitted energy.", "Our list of phases has no other structure of this formula, so none was compared.", "In our tests on oxides, the gap in r²SCAN with a U missed measured ones by 0.5 eV on average, and was about as often too wide as too narrow.", "With spin–orbit coupling a gap in r²SCAN+U is usually too narrow, so it needn't be nearer the real one than the gap without.", "r²SCAN+U can choose the wrong magnetic order, or give one to a crystal that really has none."], "caution": "Some of these results are doubtful; see the notes after them.", "values": {"formation_energy_eV_per_atom": -2.398, "energy_above_hull_meV_per_atom": 0, "band_gap_eV": 2.02, "gap_is_direct": true, "least_direct_gap_eV": 2.02, "density_g_per_cm3": 6.86, "volume_Å3_per_atom": 14.45, "magnetic_order": "antiferromagnetic", "kind_of_order_is_decided_in_this_method": true, "net_moment_μB_per_formula_unit": 0.0, "formation_energy_with_spin_orbit_eV_per_atom": -2.403, "band_gap_with_spin_orbit_eV": 1.88, "dimensions_of_bonding": 3, "is_polar": false, "nearest_neighbours_Å": {"Mn–O": 1.8, "Pt–O": 2.01, "Ba–O": 2.64}, "neighbours": {"Ba1": "10 O at 2.64 to 3.08 Å", "Ba2": "10 O at 2.70 to 3.05 Å [1 more O at 3.52 Å]", "Mn": "6 O at 1.80 to 2.13 Å [MnO₆ octahedron, uneven bonds, angles 80 to 98°]", "Pt": "6 O (4 at 2.01 and 2 at 2.02 Å) [PtO₆ octahedron, angles 77 to 103°]", "O1": "2 Mn at 1.88 Å (172° apart) and 4 Ba (2 at 2.86 and 2 at 2.92 Å)", "O2 and O4": "1 Pt at 2.01 to 2.02 Å, 1 Mn at 1.96 to 2.13 Å (Pt–O–Mn 80 to 85°) and 4 Ba at 2.70 to 3.08 Å", "O3": "1 Mn at 1.80 Å and 4 Ba (1 at 2.64, 2 at 2.89 and 1 at 3.05 Å)"}, "shortest_distances_of_other_pairs_Å": {"Mn–Pt": 2.68, "Ba–Mn": 3.36, "Ba–Pt": 3.43, "Mn–Mn": 3.76, "Ba–Ba": 3.83}, "lowest_mixture_of_other_formulas": [{"formula": "Ba4Mn3O10", "space_group": "Cmce", "share_of_atoms": 0.667, "formation_energy_eV_per_atom": -2.608, "structure_is_from": "the Materials Project"}, {"formula": "BaPtO3", "space_group": "P6_3cm", "share_of_atoms": 0.229, "formation_energy_eV_per_atom": -1.827, "structure_is_by_analogy": true}, {"formula": "Ba5Pt2O9", "space_group": "P321", "share_of_atoms": 0.105, "formation_energy_eV_per_atom": -2.266, "structure_is_from": "the Materials Project"}], "energy_above_that_mixture_meV_per_atom": -4}, "structure": {"cell": {"a": 5.689, "b": 13.194, "c": 13.088}, "sites": [["Ba", "8f", 0, 0.0326, 0.3575], ["Ba", "8f", 0, 0.239, 0.1141], ["Mn", "8f", 0, 0.1313, 0.844], ["Pt", "4a", 0, 0, 0], ["O", "8e", 0.25, 0.3782, 0.25], ["O", "8f", 0, 0.0301, 0.1516], ["O", "8f", 0, 0.2322, 0.3468], ["O", "16g", 0.2216, 0.1111, 0.9567]], "relaxed_in": "r²SCAN+U (U = 1.7 eV on Mn)", "before_relaxation": {"source": "a guess, made by putting other elements into another crystal's structure, and relaxing or resizing it with learned potentials", "space_group": "Cmce", "cell": {"a": 5.686, "b": 13.156, "c": 13.133}, "sites": [["Ba", "8f", 0, 0.0314, 0.3564], ["Ba", "8f", 0, 0.2391, 0.114], ["Mn", "8f", 0, 0.1322, 0.8442], ["Pt", "4a", 0, 0, 0], ["O", "8e", 0.25, 0.3787, 0.25], ["O", "8f", 0, 0.0305, 0.1513], ["O", "8f", 0, 0.232, 0.3465], ["O", "16g", 0.2212, 0.1118, 0.9562]]}}, "notes_on_the_results": {"notes": ["Through its 10 O, Ba1 shares faces with 6 Ba, 3 Mn and 2 Pt, edges with 2 Ba, and corners with 6 Ba, 3 Mn and 1 Pt. Through its 10 O, Ba2 shares faces with 5 Ba, 3 Mn and 1 Pt, edges with 4 Ba and 1 Mn, and corners with 6 Ba, 1 Mn and 2 Pt. Through its 6 O, Mn shares faces with 6 Ba and 1 Pt, an edge with 1 Ba, and corners with 4 Ba and 2 Mn (Mn–O–Mn 172°). Through its 6 O, Pt shares faces with 6 Ba and 2 Mn, and corners with 6 Ba.", "The relaxed crystal is itself among the listed phases, one built by analogy with a form of Ba₄PtTi₂O₁₀.", "Occupations of the d shells' natural orbitals, out of 1 for each spin, with U = 1.7 eV on Mn: Mn, majority 0.99 × 3, 0.50, 0.46 and minority 0.33, 0.30, 0.16 × 2, 0.15.", "The band gap is direct, at Γ.", "Its band edges weren't searched for again with spin–orbit coupling, so its gap with that may be too wide."]}, "run_times": {"relaxation_and_ground_state": ["The learned potential PET-OMat, first guess at the structure, which DFT may not use (34 atoms): 8 s on 4 vCPUs (Intel Xeon).", "r²SCAN+U single point, 16 runs (spin-polarised): from 10 s (34 atoms, 24 k-points, light settings) to 62 s (34 atoms, 80 k-points) on 16 vCPUs (AMD EPYC), summing to 7.8 min.", "r²SCAN+U single point (34 atoms, 24 k-points, light settings): 28 s on 4 vCPUs (AMD EPYC).", "r²SCAN+U relaxation, 3 runs (34 atoms, 24 k-points, spin-polarised, 6 steps): 36 to 59 s each on 16 vCPUs (AMD EPYC), summing to 2.4 min.", "r²SCAN+U single point with band energies, 3 runs (34 atoms, spin-polarised): from 23 s (16 k-points, bands at 9 k-points) to 88 s (80 k-points, bands at 49 k-points) on 16 vCPUs (AMD EPYC), summing to 2.8 min.", "r²SCAN+U+SOC single point with band energies (34 atoms, 16 k-points, bands at 9 k-points): 47 s on 16 vCPUs (AMD EPYC).", "Together these used 3.7 vCPU-hours."]}}